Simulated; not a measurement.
{"material": "amorphous SiO₂/largely crystalline HfO₂ with an oxide layer of 75% Li and 25% W", "family": "dipole layers between amorphous silica and largely crystalline hafnia", "design": {"dopant": "Li", "codopant": "W", "share": 25}, "added_cations_1e14_per_cm2": {"Li": 5.44, "W": 1.81}, "method": "Learned potentials made this structure. NEP89 quenched the two films, and PET-MAD relaxed them, and then, with every mass set to 25 u, melted the middle of the stack at 5000 K, held it at 3200 K for 4.5 ps, cooled it to 1400 K in 9 ps and then to 100 K, and relaxed it. r²SCAN at 500 eV (PAW, Γ point, dipole correction) then relaxed it for up to 12 steps, towards 0.12 eV/Å. Atoms tagged 0 stayed where the potentials put them, and those tagged 2 moved as one body. The undoped stacks' and crystalline oxides' values were calculated beforehand in the DFT code, with the same PAW files. A threshold shift is the vacuum step of a blank, which is the same stack with a layer of HfO₂, less this stack's.", "check_against_measurements": "This method missed its check: for six elements, differences between mean shifts were 0.32 V off, where 0.25 was allowed and predicting no change gives 0.44. That supports a large change's direction, and not its size. The other quantities are unchecked. No measured shift was compared for Li. No measured shift was compared for W.", "limits": "There is no silicon channel, gate metal or fixed charge, and the layer was put at the interface by hand. The potentials have no explicit long-range electrostatics. PET-MAD's energies favour large dipoles more than r²SCAN's do, so it probably exaggerates differences between layers. The slab's free faces can set its gap. The melt's height is fixed by an assumed volume for each oxide, which the added thickness mostly repeats.", "note": "This is one small glass. Its step scatters from glass to glass by 0.6 to 1.2 V, depending on the layer, so only the mean of many is a prediction. A state's shares are as the DFT code divides it among the atoms, and another division would give other shares.", "zero_of_the_shifts": "The blank only adds HfO₂ to HfO₂, which should shift nothing, yet its vacuum step lies 0.26 ± 0.05 V from that of the stack with no layer, for an unknown cause. So the zero of these shifts is unsure by about that much, and those from the blank were mostly more negative than the measured ones.", "threshold_shift_of_all_cells_V": {"mean": -0.741, "standard_error": 0.079, "cells": 127, "mean_from_the_stack_with_no_layer": -0.474}, "r2SCAN": {"vacuum_step_hafnia_less_silica_eV": -1.268, "slab_gap_eV": 2.977, "highest_filled_state_shares": {"O": 0.93, "Si": 0.03, "Hf": 0.0, "Li": 0.02, "W": 0.01}, "lowest_empty_state_shares": {"O": 0.37, "Si": 0.0, "Hf": 0.05, "Li": 0.01, "W": 0.57}, "threshold_shift_V": -0.638, "largest_force_left_eV_per_angstrom": 0.085, "dopants": {"Li": {"effective_coordination_number": 2.98, "oxygen_bond_angstrom": 1.906, "share_of_its_oxygens_on_Si": 0.47, "share_of_its_oxygens_on_Hf": 0.6}, "W": {"effective_coordination_number": 4.32, "oxygen_bond_angstrom": 1.838, "share_of_its_oxygens_on_Si": 0.11, "share_of_its_oxygens_on_Hf": 0.56}}, "Si_O_Si_bridges": 43, "oxygens_on_one_Si": 10, "O_O_bonds": 0}, "structure_from_the_learned_potentials": {"cell_angstrom": [10.5, 10.5, 28.0], "elements": "O O O O O Si O Si O O O O Si O Si O Si O Si O O O O Si O Si Si Si O Si O O O Si O Si Si O Si Si O O Si O O Si O Si O O O O O O O Si Si O O O O Si O O O O O O Si O O Si O Hf O O O O Hf Hf O O Hf O O Hf O O Hf O Hf O O O O O Hf O Hf O O O O O O O Hf O O O Hf Hf Hf O O Hf O Hf Hf O O O Hf Hf Hf O O O O O O Hf Hf Hf O O Hf O O O O O O Hf O O O Li O W O Li Li Li Li Li O O O W O", "tags": "00010111010101100110000000010110111000000010110111001100010111111011110112222121121122112121222212112222122121122112121222111122211211121111121211111111111111111", "positions_angstrom": [[1.98, 3.914, 7.836], [7.871, 2.614, 7.954], [5.545, 5.747, 6.458], [5.063, 7.896, 10.319], [4.013, 0.08, 5.878], [7.117, 9.261, 15.809], [3.298, 5.993, 11.069], [1.665, 5.989, 11.217], [9.98, 6.447, 5.076], [8.716, 1.756, 10.364], [4.756, 4.007, 8.226], [6.108, 1.316, 12.806], [0.583, 4.335, 8.566], [7.03, 9.577, 9.802], [3.209, 10.487, 12.052], [0.914, 9.46, 8.815], [7.845, 2.907, 6.339], [7.262, 9.458, 12.387], [1.938, 0.116, 9.431], [8.814, 4.104, 5.818], [8.344, 1.584, 5.503], [6.611, 7.559, 8.135], [1.002, 4.284, 5.422], [5.262, 9.753, 6.494], [1.362, 9.98, 6.302], [8.335, 0.04, 6.026], [10.143, 5.045, 5.917], [9.956, 0.967, 11.075], [5.351, 8.254, 5.87], [5.775, 4.977, 13.61], [9.966, 1.688, 12.528], [2.798, 0.661, 8.129], [7.226, 4.23, 13.716], [6.006, 10.174, 13.08], [3.618, 1.584, 12.071], [9.176, 7.733, 5.715], [5.084, 4.227, 6.656], [10.095, 8.07, 7.011], [2.203, 3.553, 6.248], [0.196, 9.522, 7.367], [6.27, 3.27, 6.088], [4.989, 9.603, 8.081], [5.03, 2.37, 12.087], [9.394, 0.018, 7.281], [9.468, 9.914, 11.052], [5.851, 3.984, 9.573], [2.123, 1.965, 5.943], [4.837, 6.458, 11.077], [2.899, 3.431, 14.132], [5.644, 5.451, 10.13], [6.756, 10.362, 6.365], [8.835, 9.25, 5.097], [1.09, 7.449, 11.142], [4.554, 9.704, 12.562], [10.26, 2.956, 8.738], [2.582, 0.539, 6.53], [6.294, 7.138, 6.588], [3.027, 10.081, 10.468], [7.734, 7.048, 5.907], [5.594, 6.262, 12.538], [7.59, 4.058, 9.777], [8.027, 9.07, 11.014], [10.434, 2.203, 17.303], [8.63, 1.74, 15.065], [0.882, 1.06, 10.272], [10.331, 5.324, 7.519], [5.437, 2.741, 10.53], [0.946, 5.029, 10.013], [8.673, 2.906, 9.27], [1.41, 5.44, 12.771], [3.7, 4.014, 5.84], [5.879, 8.658, 9.117], [2.776, 2.91, 16.958], [1.79, 7.35, 21.396], [5.288, 0.667, 22.924], [0.04, 0.981, 21.098], [5.287, 3.474, 22.862], [8.638, 7.574, 19.113], [8.791, 2.1, 21.391], [1.754, 0.912, 17.474], [4.944, 3.776, 12.863], [1.788, 0.668, 22.919], [3.381, 3.632, 18.787], [9.088, 4.769, 18.37], [5.292, 8.727, 22.87], [5.291, 7.351, 21.4], [0.247, 10.12, 17.005], [1.831, 2.246, 19.237], [3.541, 10.016, 22.495], [1.866, 7.546, 19.241], [0.042, 10.018, 22.494], [3.864, 5.281, 17.784], [3.54, 0.982, 21.104], [8.79, 5.915, 22.921], [5.285, 5.914, 22.924], [7.044, 8.759, 20.919], [8.809, 0.862, 16.888], [0.04, 6.234, 21.102], [8.626, 6.392, 17.349], [6.963, 7.758, 16.552], [1.788, 5.914, 22.917], [3.54, 6.234, 21.101], [1.786, 3.474, 22.856], [7.039, 6.235, 21.108], [1.556, 4.806, 18.733], [3.533, 3.504, 20.906], [0.037, 4.763, 22.486], [5.312, 10.19, 19.273], [0.04, 8.754, 20.916], [1.473, 5.244, 15.799], [0.001, 3.446, 18.838], [3.536, 4.764, 22.488], [5.289, 2.1, 21.395], [6.755, 5.346, 17.684], [9.361, 5.311, 12.915], [7.041, 10.017, 22.5], [0.096, 3.647, 14.493], [1.789, 2.099, 21.388], [6.909, 9.107, 18.865], [1.793, 8.725, 22.865], [8.788, 3.476, 22.86], [0.035, 3.505, 20.903], [1.957, 6.411, 17.553], [5.228, 6.446, 16.892], [0.001, 8.943, 18.728], [6.744, 10.226, 17.066], [7.038, 3.508, 20.909], [7.04, 0.985, 21.11], [8.792, 8.726, 22.873], [1.731, 10.042, 19.037], [3.565, 0.134, 17.361], [7.038, 4.765, 22.493], [7.181, 3.539, 18.683], [3.632, 9.125, 18.737], [0.072, 7.385, 17.317], [8.795, 0.668, 22.921], [8.841, 3.012, 13.702], [8.794, 2.428, 19.391], [5.232, 2.816, 19.08], [5.395, 7.633, 18.959], [9.284, 5.815, 15.553], [3.548, 8.758, 20.914], [0.331, 7.531, 14.171], [8.791, 7.354, 21.401], [8.787, 10.112, 18.689], [7.318, 2.219, 17.327], [8.475, 7.578, 10.814], [5.387, 0.972, 17.759], [1.899, 10.145, 12.861], [1.786, 3.262, 15.366], [8.668, 9.565, 15.608], [0.856, 0.858, 13.667], [8.179, 5.931, 11.443], [10.365, 8.749, 15.643], [1.076, 8.513, 12.632], [10.256, 8.062, 10.157], [5.306, 5.593, 15.064], [6.106, 9.625, 14.618], [1.482, 1.457, 15.336], [0.078, 5.777, 14.131], [3.51, 7.718, 17.074]]}, "structure_after_r2SCAN": {"cell_angstrom": [10.5, 10.5, 28.0], "elements": "O O O O O Si O Si O O O O Si O Si O Si O Si O O O O Si O Si Si Si O Si O O O Si O Si Si O Si Si O O Si O O Si O Si O O O O O O O Si Si O O O O Si O O O O O O Si O O Si O Hf O O O O Hf Hf O O Hf O O Hf O O Hf O Hf O O O O O Hf O Hf O O O O O O O Hf O O O Hf Hf Hf O O Hf O Hf Hf O O O Hf Hf Hf O O O O O O Hf Hf Hf O O Hf O O O O O O Hf O O O Li O W O Li Li Li Li Li O O O W O", "tags": "00010111010101100110000000010110111000000010110111001100010111111011110112222121121122112121222212112222122121122112121222111122211211121111121211111111111111111", "positions_angstrom": [[1.98, 3.914, 7.836], [7.871, 2.614, 7.954], [5.545, 5.747, 6.458], [5.024, 7.904, 10.274], [4.013, 0.08, 5.878], [6.988, 9.391, 15.672], [3.268, 5.97, 11.0], [1.634, 6.029, 11.144], [9.98, 6.447, 5.076], [8.69, 1.761, 10.341], [4.756, 4.007, 8.226], [6.083, 1.372, 12.735], [0.583, 4.335, 8.566], [7.004, 9.607, 9.782], [3.205, 10.484, 11.984], [0.914, 9.46, 8.815], [7.845, 2.907, 6.339], [7.294, 9.533, 12.349], [1.927, 0.116, 9.407], [8.814, 4.104, 5.818], [8.344, 1.584, 5.503], [6.611, 7.559, 8.135], [1.002, 4.284, 5.422], [5.262, 9.753, 6.494], [1.362, 9.98, 6.302], [8.335, 0.04, 6.026], [10.143, 5.045, 5.917], [9.951, 0.962, 11.011], [5.351, 8.254, 5.87], [5.691, 5.01, 13.547], [9.974, 1.671, 12.457], [2.798, 0.661, 8.129], [7.138, 4.27, 13.612], [5.99, 10.229, 12.966], [3.573, 1.591, 12.024], [9.176, 7.733, 5.715], [5.084, 4.227, 6.656], [10.095, 8.07, 7.011], [2.203, 3.553, 6.248], [0.196, 9.522, 7.367], [6.27, 3.27, 6.088], [4.989, 9.603, 8.081], [4.962, 2.406, 12.057], [9.394, 0.018, 7.281], [9.474, 9.909, 10.968], [5.845, 4.006, 9.559], [2.123, 1.965, 5.943], [4.791, 6.472, 11.023], [2.62, 3.54, 13.843], [5.664, 5.48, 10.107], [6.756, 10.362, 6.365], [8.835, 9.25, 5.097], [1.115, 7.5, 10.975], [4.583, 9.724, 12.394], [10.26, 2.956, 8.738], [2.582, 0.539, 6.53], [6.294, 7.138, 6.588], [3.017, 10.071, 10.418], [7.734, 7.048, 5.907], [5.522, 6.29, 12.484], [7.59, 4.077, 9.773], [8.021, 9.095, 10.969], [10.305, 2.356, 17.015], [8.484, 1.728, 14.843], [0.88, 1.079, 10.227], [10.331, 5.324, 7.519], [5.413, 2.784, 10.521], [0.916, 5.024, 10.0], [8.673, 2.921, 9.26], [1.298, 5.536, 12.684], [3.7, 4.014, 5.84], [5.872, 8.663, 9.105], [2.633, 3.036, 16.694], [1.615, 7.444, 21.127], [5.113, 0.761, 22.655], [-0.135, 1.074, 20.828], [5.112, 3.568, 22.593], [8.498, 7.668, 18.896], [8.616, 2.194, 21.122], [1.608, 1.016, 17.239], [4.834, 3.79, 12.861], [1.613, 0.761, 22.65], [3.219, 3.727, 18.525], [8.924, 4.874, 18.132], [5.116, 8.821, 22.601], [5.116, 7.445, 21.132], [0.089, 10.246, 16.792], [1.657, 2.351, 18.975], [3.366, 10.11, 22.226], [1.684, 7.655, 18.985], [-0.134, 10.112, 22.224], [3.69, 5.403, 17.591], [3.364, 1.076, 20.835], [8.615, 6.009, 22.652], [5.11, 6.008, 22.655], [6.869, 8.853, 20.65], [8.659, 1.004, 16.717], [-0.136, 6.328, 20.833], [8.457, 6.501, 17.148], [6.789, 7.939, 16.498], [1.613, 6.008, 22.648], [3.364, 6.328, 20.832], [1.611, 3.568, 22.588], [6.864, 6.329, 20.84], [1.381, 4.909, 18.48], [3.358, 3.598, 20.638], [-0.138, 4.857, 22.217], [5.137, 10.27, 19.007], [-0.136, 8.848, 20.647], [1.283, 5.351, 15.572], [-0.164, 3.557, 18.579], [3.361, 4.858, 22.219], [5.113, 2.194, 21.126], [6.593, 5.487, 17.522], [9.214, 5.389, 12.678], [6.866, 10.111, 22.231], [-0.141, 3.745, 14.336], [1.613, 2.193, 21.119], [6.746, 9.206, 18.615], [1.618, 8.819, 22.596], [8.613, 3.57, 22.591], [-0.14, 3.599, 20.634], [1.778, 6.506, 17.305], [5.056, 6.577, 16.761], [-0.155, 9.045, 18.482], [6.619, 10.427, 16.867], [6.863, 3.602, 20.64], [6.865, 1.079, 20.841], [8.616, 8.82, 22.604], [1.576, 10.157, 18.806], [3.401, 0.232, 17.105], [6.863, 4.859, 22.224], [7.016, 3.655, 18.42], [3.45, 9.222, 18.489], [-0.091, 7.498, 17.072], [8.619, 0.762, 22.652], [8.704, 2.99, 13.504], [8.632, 2.489, 19.097], [5.066, 2.897, 18.805], [5.2, 7.711, 18.763], [9.076, 5.943, 15.34], [3.373, 8.852, 20.645], [0.089, 7.641, 13.916], [8.616, 7.447, 21.132], [8.621, 10.197, 18.48], [7.188, 2.428, 17.004], [8.429, 7.595, 10.748], [5.182, 1.084, 17.486], [1.919, 10.104, 12.811], [1.576, 3.355, 15.136], [8.533, 9.637, 15.458], [0.831, 0.826, 13.517], [7.984, 5.904, 11.199], [10.207, 8.845, 15.42], [1.03, 8.536, 12.474], [10.196, 8.024, 10.073], [5.208, 5.647, 14.974], [5.958, 9.676, 14.492], [1.339, 1.546, 15.111], [-0.134, 5.885, 13.93], [3.328, 7.826, 16.843]]}, "run_times": ["melt and quench of 2 cells with the learned potential PET-MAD, 64 runs (161 atoms): 2,930 to 5,419 s each on 4 vCPUs (AMD EPYC, Intel Xeon).", "r²SCAN relaxation, 127 runs (161 atoms): 95 to 744 s each on 16 vCPUs (AMD EPYC, Intel Xeon).", "HSE06 single point, 4 runs (161 atoms): 447 to 603 s each on 16 vCPUs (AMD EPYC, Intel Xeon)."]}